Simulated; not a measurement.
{"material": "amorphous Al₂Ca₂O₅ on GaN", "family": "amorphous insulators on GaN and silicon carbide", "design": {"channel": "GaN", "host": "Al", "guest": "Ca", "share": 0.5, "nitrogen": 0}, "what": "one cell of amorphous Al₂Ca₂O₅", "formula": "Al26Ca26O65", "method": "Quenched from the melt with the learned potential PET-MAD, which also gave the vibrations, and relaxed with its cell in r²SCAN (our DFT code). The gap with vibrations is from one snapshot, so its difference from the gap at rest is noisy. A gap is at Γ. It passes over one filled level for every 20 anions, and up to as many empty ones that are spread over fewer than ten atoms. Our DFT code is version 0.2.0, and VASP is version 6.6.1, in our patched build r10. PET-MAD gives forces in two ways, as the gradient of its energy and by a quicker direct prediction, which needn't agree with it. This cell was quenched with the gradient, and the glasses in the method's own check against measurements with the direct forces. The optical permittivity is from r²SCAN in VASP.", "check_against_measurements": {"summary": "Barriers for holes were compared with 18 photoemission values from three groups, mostly of simple oxides on GaN. A change of insulator within one group's values was 0.63 eV off, against 1.03 eV for predicting no change, but among the metal oxides alone it was hardly better than predicting no change. Barriers for electrons failed the same check (1.6 eV off, no better than no change), and oxynitrides, the interface's own dipole and the other properties are unchecked.", "properties": {"barrier for holes": {"bar": "missed, with an error in a change of 0.63 eV, where 0.5 was allowed and predicting no change gives 1.03", "least_change_taken_as_resolved": "0.65 eV"}}, "failed": {"barrier for electrons": "an error in a change of 1.63 eV, against a bar of 0.50 and 1.60 for predicting no change"}}, "known_limit": "Against 12 measured cases on GaN and SiC, ten of this method's conduction edges were within about 0.8 eV, as often high as low. MgO's was about 3 eV too low, and that of an oxide of Al and Ti 1.5 eV too high. So a change in the barrier for electrons between insulators was no better than predicting none.", "caveats": ["By our own rule, a cell is partly crystallised if its cations' strongest Bragg peak is over half a perfect crystal's. Glassy ones have 0.15 to 0.4 of it, and some lie between.", "The hybrid's gaps of these glasses can miss those of real films by about 2 eV either way. Silica's is 9.9 eV against a measured 8.9 (Afanas'ev and Stesmans, 2000), and MgO's barriers on GaN are 2.3 eV for holes and 0.1 for electrons, against a measured 1.2 and 2.8 (Supardan and colleagues, 2019)."], "quench_ps": 14.4, "partly_crystallised": false, "density_g_cm3": 2.836, "optical_permittivity_zz": 2.819, "gap_ev": {"r2scan": 4.028, "hse06": 5.032, "dielectric_dependent_pbe0": 6.735, "dielectric_dependent_pbe0_with_vibrations": 6.429}, "cations": {"Al": {"anions_around": 4.115, "median_bond_angstrom": 1.769}, "Ca": {"anions_around": 5.654, "median_bond_angstrom": 2.369}}, "largest_force_left_ev_angstrom": 0.031, "structure_from_learned_potential": {"lattice_angstrom": [[11.798, 0.0, 0.0], [0.0, 11.798, 0.0], [0.0, 0.0, 11.798]], "sites_fractional": [["O", 0.9992, 0.4147, 0.199], ["Al", 0.2619, 0.5906, 0.3908], ["Ca", 0.874, 0.5418, 0.1247], ["O", 0.5083, 0.4217, 0.967], ["Al", 0.0158, 0.291, 0.1198], ["O", 0.0903, 0.301, 0.5967], ["Ca", 0.2766, 0.2084, 0.278], ["Ca", 0.8276, 0.1062, 0.2802], ["Ca", 0.5628, 0.2982, 0.8164], ["Ca", 0.4015, 0.0652, 0.8598], ["O", 0.3308, 0.8488, 0.1597], ["Al", 0.4448, 0.2933, 0.0306], ["O", 0.1095, 0.2792, 0.3724], ["Ca", 0.5933, 0.8318, 0.5067], ["O", 0.8491, 0.6041, 0.6289], ["O", 0.1723, 0.0593, 0.9579], ["Al", 0.3741, 0.1917, 0.6256], ["Al", 0.073, 0.9799, 0.8768], ["O", 0.9437, 0.9844, 0.9518], ["Ca", 0.61, 0.3251, 0.2636], ["O", 0.3685, 0.8829, 0.4896], ["O", 0.399, 0.8915, 0.8026], ["O", 0.6911, 0.5927, 0.9719], ["O", 0.9258, 0.1778, 0.1471], ["O", 0.9111, 0.4068, 0.7745], ["Ca", 0.6995, 0.499, 0.5527], ["O", 0.3424, 0.6415, 0.8274], ["O", 0.1008, 0.6503, 0.712], ["Ca", 0.0116, 0.4894, 0.6201], ["O", 0.7315, 0.0486, 0.9993], ["O", 0.5265, 0.736, 0.6672], ["Ca", 0.1642, 0.2528, 0.7704], ["O", 0.2761, 0.1017, 0.6966], ["O", 0.1643, 0.8778, 0.6284], ["O", 0.588, 0.7266, 0.3426], ["O", 0.907, 0.1627, 0.4533], ["Ca", 0.8761, 0.9525, 0.5102], ["Al", 0.6145, 0.4913, 0.0533], ["Ca", 0.3454, 0.5076, 0.1638], ["O", 0.5559, 0.765, 0.9021], ["Ca", 0.8038, 0.044, 0.7984], ["Ca", 0.711, 0.8197, 0.2348], ["Al", 0.5983, 0.0748, 0.0676], ["Al", 0.069, 0.4222, 0.3296], ["O", 0.1052, 0.0682, 0.5146], ["Al", 0.2101, 0.76, 0.1792], ["Al", 0.786, 0.3419, 0.7312], ["Ca", 0.167, 0.8981, 0.4261], ["O", 0.138, 0.4341, 0.8351], ["O", 0.2588, 0.5575, 0.5338], ["O", 0.1502, 0.2295, 0.1257], ["O", 0.67, 0.4457, 0.745], ["Al", 0.9612, 0.8249, 0.2426], ["O", 0.4984, 0.9662, 0.0674], ["O", 0.7688, 0.7913, 0.5347], ["Al", 0.6133, 0.062, 0.3547], ["Al", 0.8206, 0.7486, 0.6654], ["O", 0.2814, 0.0176, 0.319], ["O", 0.4022, 0.5929, 0.3368], ["O", 0.3276, 0.2511, 0.9394], ["O", 0.748, 0.2309, 0.8196], ["Al", 0.777, 0.2043, 0.5125], ["Al", 0.1538, 0.0267, 0.648], ["O", 0.3372, 0.11, 0.1205], ["Al", 0.3938, 0.0216, 0.4303], ["Al", 0.6016, 0.0636, 0.6335], ["O", 0.7598, 0.7437, 0.8025], ["O", 0.5428, 0.5584, 0.1641], ["O", 0.4227, 0.3269, 0.1737], ["O", 0.747, 0.0949, 0.6112], ["Ca", 0.906, 0.6741, 0.4335], ["O", 0.9832, 0.8504, 0.3873], ["Ca", 0.2621, 0.5139, 0.7193], ["O", 0.885, 0.9422, 0.1806], ["Al", 0.0037, 0.4267, 0.8921], ["Al", 0.0481, 0.2043, 0.4885], ["O", 0.7872, 0.332, 0.5836], ["Ca", 0.8176, 0.5645, 0.825], ["Ca", 0.1387, 0.6443, 0.9117], ["O", 0.9349, 0.8435, 0.6767], ["O", 0.5435, 0.0305, 0.5], ["Al", 0.5367, 0.8416, 0.7734], ["O", 0.1109, 0.8378, 0.8547], ["Al", 0.0711, 0.7953, 0.7146], ["Al", 0.2419, 0.1695, 0.0282], ["O", 0.9729, 0.3151, 0.9802], ["Al", 0.6955, 0.7397, 0.9377], ["O", 0.7588, 0.818, 0.0409], ["Al", 0.8315, 0.9457, 0.0397], ["O", 0.2419, 0.6562, 0.0788], ["O", 0.9628, 0.5567, 0.9532], ["O", 0.6783, 0.1973, 0.4012], ["O", 0.5462, 0.1911, 0.9849], ["Ca", 0.7915, 0.2427, 0.0125], ["O", 0.2132, 0.4695, 0.3157], ["O", 0.7172, 0.3983, 0.1085], ["Ca", 0.0574, 0.0338, 0.1228], ["O", 0.0871, 0.8406, 0.1663], ["O", 0.5041, 0.1589, 0.6962], ["O", 0.054, 0.0622, 0.754], ["O", 0.6236, 0.956, 0.7347], ["Ca", 0.2499, 0.3639, 0.4978], ["O", 0.2173, 0.721, 0.3275], ["O", 0.8745, 0.7032, 0.2411], ["Al", 0.5503, 0.5854, 0.3121], ["O", 0.3621, 0.1708, 0.4767], ["O", 0.625, 0.4802, 0.3822], ["Al", 0.3904, 0.9865, 0.1802], ["O", 0.9998, 0.5075, 0.4285], ["Ca", 0.3288, 0.7758, 0.6597], ["O", 0.4863, 0.9896, 0.3037], ["Ca", 0.5236, 0.5918, 0.812], ["O", 0.6397, 0.1249, 0.2041], ["Ca", 0.3775, 0.7866, 0.9709], ["Ca", 0.4076, 0.7903, 0.3276], ["O", 0.3361, 0.3302, 0.6663], ["O", 0.7243, 0.9628, 0.3656]]}, "structure_after_r2scan": {"lattice_angstrom": [[11.912, -0.06, -0.151], [-0.06, 11.632, -0.094], [-0.151, -0.094, 11.765]], "sites_fractional": [["O", 0.001, 0.4144, 0.2016], ["Al", 0.2701, 0.5927, 0.3896], ["Ca", 0.8743, 0.5393, 0.1268], ["O", 0.5052, 0.4194, 0.9668], ["Al", 0.0171, 0.2886, 0.1217], ["O", 0.0943, 0.3037, 0.6014], ["Ca", 0.2795, 0.2153, 0.2804], ["Ca", 0.8274, 0.1076, 0.2809], ["Ca", 0.5622, 0.2992, 0.8193], ["Ca", 0.4023, 0.0649, 0.8575], ["O", 0.3268, 0.8512, 0.1544], ["Al", 0.4418, 0.2893, 0.031], ["O", 0.1107, 0.278, 0.3761], ["Ca", 0.5971, 0.8354, 0.5084], ["O", 0.8436, 0.6027, 0.6309], ["O", 0.1701, 0.049, 0.9689], ["Al", 0.3738, 0.1943, 0.6276], ["Al", 0.0694, 0.9759, 0.8802], ["O", 0.9404, 0.9814, 0.9515], ["Ca", 0.6119, 0.327, 0.2614], ["O", 0.3699, 0.8868, 0.4868], ["O", 0.4006, 0.8908, 0.7934], ["O", 0.6857, 0.5913, 0.9645], ["O", 0.9271, 0.1748, 0.149], ["O", 0.9063, 0.4049, 0.7792], ["Ca", 0.6891, 0.5028, 0.5568], ["O", 0.3414, 0.6419, 0.8262], ["O", 0.0955, 0.6428, 0.7084], ["Ca", 0.9967, 0.4792, 0.6217], ["O", 0.7289, 0.0449, 0.9984], ["O", 0.5276, 0.7296, 0.662], ["Ca", 0.1706, 0.2544, 0.7763], ["O", 0.2779, 0.1031, 0.6974], ["O", 0.1666, 0.873, 0.6288], ["O", 0.5875, 0.7317, 0.3429], ["O", 0.9086, 0.1644, 0.457], ["Ca", 0.8804, 0.9537, 0.5106], ["Al", 0.6138, 0.492, 0.051], ["Ca", 0.3475, 0.5091, 0.1588], ["O", 0.5558, 0.7669, 0.8971], ["Ca", 0.7986, 0.0398, 0.7992], ["Ca", 0.7136, 0.8168, 0.2375], ["Al", 0.5964, 0.0712, 0.0637], ["Al", 0.0726, 0.4222, 0.3327], ["O", 0.1046, 0.0664, 0.5181], ["Al", 0.2094, 0.7592, 0.177], ["Al", 0.781, 0.3401, 0.7324], ["Ca", 0.1702, 0.8992, 0.4245], ["O", 0.1346, 0.4351, 0.8432], ["O", 0.2753, 0.5696, 0.5351], ["O", 0.1508, 0.2284, 0.128], ["O", 0.6673, 0.4442, 0.7453], ["Al", 0.961, 0.8211, 0.2445], ["O", 0.4914, 0.9653, 0.0598], ["O", 0.7707, 0.7923, 0.5341], ["Al", 0.6144, 0.0636, 0.3516], ["Al", 0.8209, 0.7501, 0.6664], ["O", 0.2803, 0.0211, 0.3157], ["O", 0.4051, 0.5942, 0.3305], ["O", 0.321, 0.2479, 0.9392], ["O", 0.7435, 0.2287, 0.8209], ["Al", 0.7798, 0.2075, 0.5124], ["Al", 0.1556, 0.0239, 0.6515], ["O", 0.3439, 0.1193, 0.1223], ["Al", 0.3948, 0.0263, 0.4272], ["Al", 0.6021, 0.0687, 0.6304], ["O", 0.7626, 0.7502, 0.8039], ["O", 0.5461, 0.5645, 0.1602], ["O", 0.427, 0.3314, 0.1734], ["O", 0.7466, 0.0996, 0.6112], ["Ca", 0.9084, 0.6721, 0.4378], ["O", 0.9858, 0.8491, 0.3896], ["Ca", 0.2522, 0.5165, 0.7203], ["O", 0.8867, 0.9406, 0.1833], ["Al", 0.0011, 0.4246, 0.8962], ["Al", 0.0508, 0.2044, 0.4917], ["O", 0.7898, 0.3383, 0.584], ["Ca", 0.8168, 0.5663, 0.8266], ["Ca", 0.1339, 0.6421, 0.9138], ["O", 0.9386, 0.8423, 0.6755], ["O", 0.5447, 0.0372, 0.4947], ["Al", 0.5357, 0.8401, 0.7671], ["O", 0.1086, 0.8332, 0.8554], ["Al", 0.0731, 0.7907, 0.7127], ["Al", 0.2403, 0.1662, 0.0312], ["O", 0.9712, 0.3118, 0.9826], ["Al", 0.6934, 0.7407, 0.9352], ["O", 0.7571, 0.8154, 0.0446], ["Al", 0.8315, 0.9443, 0.0413], ["O", 0.2397, 0.6522, 0.0777], ["O", 0.9609, 0.5565, 0.9575], ["O", 0.6818, 0.2011, 0.3989], ["O", 0.5418, 0.1875, 0.9814], ["Ca", 0.7919, 0.2404, 0.0137], ["O", 0.2171, 0.4663, 0.3198], ["O", 0.7172, 0.3994, 0.1061], ["Ca", 0.0589, 0.0306, 0.1303], ["O", 0.0842, 0.8351, 0.1682], ["O", 0.5039, 0.1595, 0.6958], ["O", 0.061, 0.0613, 0.7585], ["O", 0.623, 0.9537, 0.7242], ["Ca", 0.2509, 0.3687, 0.5027], ["O", 0.2223, 0.7221, 0.3254], ["O", 0.8728, 0.6988, 0.2451], ["Al", 0.5514, 0.5886, 0.3095], ["O", 0.3612, 0.1759, 0.4779], ["O", 0.6245, 0.483, 0.3806], ["Al", 0.3897, 0.9897, 0.1752], ["O", 0.0064, 0.5076, 0.4325], ["Ca", 0.3312, 0.7684, 0.6461], ["O", 0.4847, 0.9935, 0.2997], ["Ca", 0.5189, 0.5884, 0.8106], ["O", 0.6403, 0.1228, 0.2009], ["Ca", 0.3773, 0.7898, 0.964], ["Ca", 0.4092, 0.7944, 0.3229], ["O", 0.3381, 0.3342, 0.6721], ["O", 0.7249, 0.9646, 0.3657]]}, "run_times": ["r²SCAN and HSE06 on the channel's crystal in our DFT code (4 atoms): 11 s on 16 vCPUs (Intel Xeon).", "melt and quench of the insulator on the channel with PET-MAD, 10 runs (303 atoms): 1,383 to 2,163 s each on 16 vCPUs (AMD EPYC, Intel Xeon).", "r²SCAN relaxation of the stack in our DFT code, 10 runs (393 atoms): 383 to 1,047 s each on 16 vCPUs (AMD EPYC, Intel Xeon).", "melt, quench and vibrations of the glass with PET-MAD, on its energy's gradient, 6 runs (117 atoms): 3,481 to 6,362 s each on 4 vCPUs (AMD EPYC).", "r²SCAN relaxation of the glass in our DFT code, 6 runs (117 atoms): 161 to 256 s each on 16 vCPUs (AMD EPYC, Intel Xeon).", "levels of the glass in our DFT code, once with HSE06 and twice with dielectric-dependent PBE0, 6 runs (117 atoms): 196 to 390 s each on 16 vCPUs (AMD EPYC, Intel Xeon)."]}